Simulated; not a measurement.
{"formula": "Y6Fe2In", "space_group": "Immm", "property": "plasma frequency and Fermi velocity", "method": {"name": "r²SCAN", "program": "The DFT code and BoltzTraP2 26.3.1", "known_error": "In our tests on 28 metals, its plasma frequencies missed the measured ones by 13% in the median and were mostly too high, most of all in the magnets Fe and FeSn, at 1.7 and 2.6 times the measured."}, "notes": ["BoltzTraP2 interpolated the bands from 591 irreducible k-points. The sums over the Fermi surface are at 300 K, without spin–orbit coupling. The plasma frequency is Drude's, unscreened. All electrons are taken to have one mean free path λ, which isn't calculated. Correlations that make electrons heavier are left out.", "These are the figures of the magnetic order that is given, and can change much with that order.", "The remaining notes are on the crystal's structure and ground state.", "r²SCAN puts the magnetic metals Cr, Fe and Co too low in energy beside many of their compounds, so one that has been made can seem unstable, most of all where that element is among its competing phases.", "r²SCAN can give a metal moments that are too large, or that the real one lacks, and can choose the wrong order."], "caution": "The crystal's structure or ground state is in some doubt; see the notes after the results.", "values": {"plasma_frequency_eV": 1.63, "rms_fermi_velocity_1e5_m_per_s": 1.95, "resistivity_times_mean_free_path_1e-16_ohm_m2": 39.1, "lowest_plasma_frequency_eV": 1.25, "highest_plasma_frequency_eV": 2.04, "resistivity_times_mean_free_path_along_best_axis_1e-16_ohm_m2": 27.0, "resistivity_times_mean_free_path_along_worst_axis_1e-16_ohm_m2": 64.4, "spin_polarisation_of_current_percent": -1}, "structure": {"cell": {"a": 9.676, "b": 9.719, "c": 10.139}, "sites": [["Y", "8l", 0, 0.2895, 0.2335], ["Y", "8m", 0.2039, 0, 0.1857], ["Y", "8n", 0.285, 0.3135, 0], ["Fe", "4g", 0, 0.1187, 0], ["Fe", "4i", 0, 0, 0.3911], ["In", "2b", 0, 0.5, 0.5], ["In", "2d", 0.5, 0, 0.5]], "relaxed_in": "r²SCAN", "starting_structure": "a calculated one from the Alexandria database"}, "ground_state": {"method": "r²SCAN", "program": "dft", "energy_above_hull_meV_per_atom": 42, "magnetic_order": "ferromagnetic", "kind_of_order_is_decided_in_this_method": false}, "notes_on_the_results": {"notes": ["The plasma frequency is 2.04 eV along a, 1.51 along c and 1.25 along b, with a root mean square of 1.63.", "The resistivity times λ is 27.0 × 10⁻¹⁶ Ω m² along a, 41.3 along c and 64.4 along b, with a harmonic mean of 39.1.", "The mean plasma frequency is 1.15 eV for the majority spin and 1.16 eV for the minority spin, which add in squares. In these sums the two spins have 0.27 and 0.44 states per eV and atom, with root-mean-square velocities of 2.23 and 1.76 × 10⁵ m/s. With one relaxation time, the current's spin polarisation is 1%, in favour of the minority spin.", "The remaining notes are on the crystal's structure and ground state.", "The magnetic order is undecided, since the lowest states are too close to rank with confidence."]}, "run_times": {"this_property": ["r²SCAN single point with band energies, 8 runs (18 atoms, 192 k-points, spin-polarised): from 43 s (bands at 38 k-points) to 2.4 min (bands at 320 k-points) on 16 vCPUs (AMD EPYC), summing to 13 min.", "BoltzTraP2, band interpolation and Boltzmann transport, 4 runs (18 atoms, 19 bands): from 4 s (38 irreducible k-points) to 8 s (591 irreducible k-points) on 4 vCPUs (Intel Xeon), summing to 21 s.", "Together these used 3.4 vCPU-hours."]}}